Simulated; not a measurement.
{"molecule": "Si(OH)3", "what": "The cross section and rate for the ionisation of trihydroxosilicon by electrons, with its polarisability, in the gas", "formula": "H3O3Si", "ligands": {"OH": "hydroxo"}, "about": "Each species is calculated as one molecule in vacuum, in its lowest form found. Molecules are chosen to fill series, and some have never been made.", "series": ["The ions of M(OH)3, in the gas", "The ions of Si(OH)2X, in the gas", "The ions of SiX3, in the gas", "The ions of SiH₃₋ₙ(OH)ₙ, in the gas", "The ions of SiMe₃₋ₙ(OH)ₙ, in the gas", "The ions of SiF₃₋ₙ(OH)ₙ, in the gas", "The ions of SiCl₃₋ₙ(OH)ₙ, in the gas", "The ions of Si(NMe2)₃₋ₙ(OH)ₙ, in the gas", "The ions of Si(OH)ₙ, in the gas", "The ions of Si(OH)₃₋ₙ(OMe)ₙ, in the gas", "The ions of Si(OH)₃₋ₙ(OEt)ₙ, in the gas", "The ions of Si(OH)₃₋ₙ(OtBu)ₙ, in the gas"], "method": {"structure": "The lowest form found of the neutral, a doublet, from starts that the learned potential OrbMol-v2 proposed. It was relaxed in ωB97X-D3(BJ), in PySCF.", "cross_section": "The binary-encounter-Bethe (BEB) model of Kim and Rudd (Phys. Rev. A 50, 3954), a formula with no fitted constant, on the binding and kinetic energies of Hartree–Fock orbitals from PySCF 2.15.1. Those are in def2-TZVP. The level with the largest share (97%) of the orbital that ωB97X-D3(BJ)'s ion lacks is moved to ωB97M-V's vertical ionisation energy, as is any that lies above that, and the others keep Hartree–Fock's energies, which are often too deep. The rates depend strongly on those levels, so they're rougher than the peak. It's the total over all the ions that a collision gives, but leaves out excitation followed by autoionisation. Orbitals of like energies are listed together. Atoms beyond Ne have that basis uncontracted, and SBKJC core potentials, after Huo and Kim (Chem. Phys. Lett. 319, 576). Ionisation from those cores is left out.", "on_G₀W₀'s_levels": "The same sum, on ωB97X-D3(BJ)'s orbitals in that basis, with their binding energies from PySCF's G₀W₀ (density-fitted, by analytic continuation), and with no level moved. Each estimates a band of the photoelectron spectrum, without spin–orbit coupling, though beyond about 20 eV a real band often breaks up into satellites. Levels that DFT puts deeper than 40 eV only keep DFT's energies, and are marked so. A level's make-up is Löwdin's, in the free atoms' orbitals. Each spin has levels of its own, which only roughly stand for the ion's multiplets.", "dipole_and_polarisability": "ωB97M-V without its VV10 term, in PySCF, with all electrons in x2c-TZVPPall and diffuse functions. The polarisability is the electronic part alone, from the dipole in small static fields."}, "checks_against_measurements": ["On 13 measured peak cross sections of main-group molecules (etchants, CO2 and halides of Si, Ga, Ge and Sn), BEB on Hartree–Fock's levels is off by a mean of 1.54 Å² (20.6%), and it misses the limits that were set beforehand (20% in values, 50% in their differences, and 85% of those with the right sign). Its mean signed error is -9.8%, and its largest is 3.71 Å². Its differences between related molecules are 38% off, and 10 of the 11 that are clearly not zero have the right sign. On those 13, BEB on G₀W₀'s levels is off by 22.7%, and misses the limits too. On 7 more (alcohols, oxides of nitrogen and C2H2), which are too few to judge, the two are off by 12.5% and 20.6%, or 16.1% and 19.5% with a rough value for SiMe4.", "The rates, and the cross sections away from the peak, aren't checked.", "On 240 measured photoelectron bands up to 20 eV, of 50 small closed-shell molecules with no metal (matched in order), G₀W₀ is off by a mean of 0.24 eV (1.6%) and at most 1.0 eV, which passes the limit of 3% that was set beforehand. On 58 measured first bands of closed shells, many with heavy atoms, G₀W₀ is off by a mean of 0.15 eV (1.3%) and at most 0.5 eV, which passes the limit of 3% that was set beforehand. Radicals' aren't checked.", "On 16 measured polarisabilities (of hydrides, halides, three metallocenes and OsO4), ωB97M-V is off by a mean of 0.31 Å³ (3.6%), which passes the limit of 6% that was set beforehand, as do its trends. It had no case like this one, so this counts as unchecked."], "vertical_ionisation_energy_eV": {"ωB97M-V": 8.08, "PBE0-D3(BJ)": 8.28, "r²SCAN-D4": 8.23, "B2GP-PLYP-D3(BJ)": 8.19, "CCSD(T)": 8.2}, "Hartree–Fock_orbitals_[binding_eV,kinetic_eV,electrons]": [[9.3, 31.6, 1, "moved to the ionisation energy"], [14.0, 58.9, 2], [14.4, 59.7, 4], [15.1, 58.1, 2], [15.6, 57.1, 3], [16.7, 47.6, 1], [19.2, 50.7, 4], [21.1, 43.1, 2], [36.3, 73.1, 4], [37.2, 67.4, 2], [559.5, 794.4, 6]], "BEB_cross_section_Å²": {"10 eV": 0.217, "12 eV": 0.43, "15 eV": 0.768, "20 eV": 2.11, "30 eV": 4.55, "50 eV": 6.87, "70 eV": 7.64, "100 eV": 7.76, "200 eV": 6.57, "500 eV": 4.06, "1000 eV": 2.51}, "its_peak": {"eV": 90, "Å²": 7.79}, "BEB_rate_coefficient_for_Maxwellian_electrons_m³_per_s": {"kT = 2 eV": {"value": 2.4e-16, "with_the_methods'_highest_and_lowest_ionisation_energies": [2.1e-16, 2.4e-16]}, "kT = 3 eV": {"value": 1.5e-15, "with_the_methods'_highest_and_lowest_ionisation_energies": [1.4e-15, 1.5e-15]}, "kT = 5 eV": {"value": 8.6e-15, "with_the_methods'_highest_and_lowest_ionisation_energies": [8.2e-15, 8.6e-15]}, "kT = 10 eV": {"value": 4.6e-14, "with_the_methods'_highest_and_lowest_ionisation_energies": [4.5e-14, 4.6e-14]}}, "on_G₀W₀'s_levels": {"G₀W₀_levels_[binding_eV,kinetic_eV,electrons,make-up]": [[8.4, 34.9, 1, "31% O 2p, 31% Si 3s"], [12.6, 60.0, 2, "97% O 2p"], [12.9, 60.6, 3, "95% O 2p"], [13.2, 61.2, 1, "90% O 2p"], [13.8, 59.4, 3, "91% O 2p"], [14.0, 59.8, 1, "91% O 2p"], [14.3, 51.5, 1, "77% O 2p"], [15.0, 47.0, 1, "68% O 2p"], [18.0, 52.1, 4, "74% O 2p"], [19.7, 43.2, 2, "70% O 2p"], [31.4, 73.8, 4, "74% O 2s"], [32.2, 67.1, 2, "69% O 2s"], [523.1, 793.8, 6, "100% O 1s", "DFT's"]], "BEB_cross_section_Å²": {"10 eV": 0.152, "12 eV": 0.34, "15 eV": 1.0, "20 eV": 2.69, "30 eV": 5.4, "50 eV": 7.94, "70 eV": 8.73, "100 eV": 8.79, "200 eV": 7.37, "500 eV": 4.52, "1000 eV": 2.79}, "its_peak": {"eV": 86, "Å²": 8.85}, "BEB_rate_coefficient_for_Maxwellian_electrons_m³_per_s": {"kT = 2 eV": 2.2e-16, "kT = 3 eV": 1.6e-15, "kT = 5 eV": 1e-14, "kT = 10 eV": 5.5e-14}, "agreement": "Its first level, at 8.41 eV, is 4% above ωB97M-V's vertical ionisation energy. Its peak is 14% above that on Hartree–Fock's levels, and its rate at kT = 3 eV is 8% above theirs."}, "in_ωB97M-V": {"dipole_moment_D": 1.44, "mean_polarisability_Å³": 6.53}, "atoms_in_ωB97X-D3(BJ)_Å": "Si 0.000 0.000 0.000; O -1.020 1.247 -0.338; H -1.617 1.526 0.361; O -0.907 -1.322 0.371; H -0.436 -2.141 0.548; O 0.871 -0.336 -1.355; H 1.423 0.367 -1.707", "run_times": ["ωB97X-D3(BJ) relaxations of a neutral species, with its vibrations, and its single points in four functionals and with spin–orbit coupling, and its ions at that structure, its Hartree–Fock orbitals and its dipole in small fields, in PySCF (7 atoms): 255 s on 4 vCPUs (AMD EPYC).", "ωB97X-D3(BJ) single points of a neutral and its cation, with the neutral's Hartree–Fock orbitals and G0W0 levels, in PySCF (7 atoms): 24 s on 4 vCPUs (AMD EPYC)."]}